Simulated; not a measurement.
{"formula": "HfB2O5", "space_group": "P2_1/c", "property": "relaxed structure and ground state", "method": {"name": "r²SCAN+rVV10", "program": "dft", "spin_orbit_shift_from": {"band gap": "r²SCAN+rVV10+SOC", "formation energy": "r²SCAN+rVV10+SOC"}, "in_general": "The crystal is relaxed with density functional theory in a plane-wave PAW code, using r²SCAN+rVV10, with spin. That is r²SCAN, a meta-GGA functional, with the nonlocal rVV10 term for dispersion forces. DFT starts from a learned potential's guess (PET-MAD or PET-OMat) where that lies near the starting structure, and from the starting structure too where the guess goes far. A few collinear magnetic orders are tried wherever a moment survives, and the relaxation keeps the starting symmetry unless such an order lowers it. All this is at 0 K, for perfectly ordered crystals, without zero-point energy, spin–orbit coupling or a Hubbard U.", "caveats": ["In tests, the formation energies of hafnium's oxides and nitrides differed by up to 0.07 eV per atom between programs that used the same functional."]}, "values": {"volume_Å3_per_atom": 8.43, "density_g_per_cm3": 6.9, "formation_energy_eV_per_atom": -3.1, "cohesive_energy_eV_per_atom": 7.29, "band_gap_eV": 4.98, "least_direct_gap_eV": 5.13, "formation_energy_with_spin_orbit_eV_per_atom": -3.098, "band_gap_with_spin_orbit_eV": 4.98, "magnetic_order": "none"}, "structure": {"cell": {"a": 4.372, "b": 6.895, "c": 8.95, "beta": 90.8}, "sites": [["Hf", "4e", 0.0017, 0.1128, 0.1709], ["B", "4e", 0.4633, 0.0865, 0.6659], ["B", "4e", 0.4735, 0.7289, 0.5766], ["O", "4e", 0.2135, 0.59, 0.8213], ["O", "4e", 0.2326, 0.5963, 0.532], ["O", "4e", 0.3035, 0.1554, 0.8077], ["O", "4e", 0.3284, 0.6053, 0.1503], ["O", "4e", 0.3452, 0.221, 0.5539]], "relaxed_in": "r²SCAN+rVV10", "starting_structure": "a calculated one from the Materials Project", "before_relaxation": {"space_group": "P2_1/c", "cell": {"a": 4.373, "b": 6.889, "c": 8.959, "beta": 90.62}, "sites": [["Hf", "4e", 0.0008, 0.1119, 0.1705], ["B", "4e", 0.464, 0.0869, 0.6668], ["B", "4e", 0.4731, 0.7287, 0.5762], ["O", "4e", 0.2123, 0.5904, 0.8201], ["O", "4e", 0.2306, 0.5965, 0.5317], ["O", "4e", 0.3034, 0.155, 0.8086], ["O", "4e", 0.329, 0.6052, 0.1508], ["O", "4e", 0.3464, 0.2224, 0.5553]]}}, "notes_on_the_results": {"notes": ["Relaxed HfB₂O₅: space group P2_1/c, 32 atoms in the primitive cell, 8.43 Å³ per atom, 6.90 g/cm³", "Neighbours: Hf has 8 O at 2.07 to 2.40 Å. B1 and B2 have 4 O at 1.42 to 1.53 Å. O1 and O2 have 1 B at 1.42 to 1.45 Å and 2 Hf at 2.07 to 2.26 Å. O3 has 2 B at 1.50 and 1.53 Å (112° apart) and 2 Hf at 2.29 and 2.40 Å. O4 and O5 have 2 B at 1.45 to 1.47 Å (121 to 125° apart) and 1 Hf at 2.17 Å. The shortest Hf–Hf distance is 3.43 Å.", "Formation energy: −3.100 eV per atom, from hcp Hf (space group P6_3/mmc), α-rhombohedral B (space group R-3m) and O₂ molecules.", "Magnetism: no moments survive from a start with parallel spins.", "Band gap (r²SCAN+rVV10): 4.98 eV, indirect, from the zone-boundary point k = (0.5, 0, 0) to Γ. The least direct gap is 5.13 eV, at Γ. Here k is in the reciprocal axes of the conventional cell.", "Band gap in r²SCAN+rVV10, with spin–orbit coupling: 4.98 eV, against 4.98 eV without it. With it the least direct gap is 5.13 eV.", "In r²SCAN+rVV10 the coupling raises the formation energy by 0.002 eV per atom, to −3.098."]}, "run_times": {"this_calculation": ["The learned potential PET-MAD, first guess at the structure, which DFT may not use (32 atoms): 17 s on 4 vCPUs (Intel Xeon).", "r²SCAN+rVV10 single point, 2 runs (32 atoms): 13 s (144 k-points) and 37 s (36 k-points, spin-polarised) on 16 vCPUs.", "r²SCAN+rVV10 single point (32 atoms, 24 k-points): 24 s on 4 vCPUs (Intel Xeon).", "r²SCAN+rVV10 relaxation (32 atoms, 36 k-points, 6 steps): 8 s on 16 vCPUs (AMD EPYC).", "r²SCAN+rVV10 single point with band energies, 2 runs (32 atoms, 36 k-points): 17 s (bands at 93 k-points) and 17 s (bands at 21 k-points) on 16 vCPUs (AMD EPYC).", "r²SCAN+rVV10+SOC single point with band energies (32 atoms, 24 k-points, bands at 12 k-points): 30 s on 16 vCPUs (Intel Xeon).", "Together these used 35 vCPU-minutes."]}}